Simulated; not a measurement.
{"formula": "Mg16ZnAl12", "space_group": "I-43m", "property": "plasma frequency and Fermi velocity", "method": {"name": "r²SCAN", "program": "The DFT code and BoltzTraP2 26.3.1", "known_error": "In our tests on 28 metals, its plasma frequencies missed the measured ones by 13% in the median and were mostly too high, most of all in the magnets Fe and FeSn, at 1.7 and 2.6 times the measured."}, "notes": ["BoltzTraP2 interpolated the bands from 1903 irreducible k-points. The sums over the Fermi surface are at 300 K, without spin–orbit coupling. The plasma frequency is Drude's, unscreened. All electrons are taken to have one mean free path λ, which isn't calculated. Correlations that make electrons heavier are left out."], "structure": {"cell": {"a": 10.442}, "sites": [["Mg", "8c", 0.1658, 0.1658, 0.1658], ["Mg", "24g", 0.1431, 0.1431, 0.4566], ["Zn", "2a", 0, 0, 0], ["Al", "24g", 0.0913, 0.0913, 0.723]], "relaxed_in": "r²SCAN", "starting_structure": "a calculated one from the Materials Project"}, "values": {"plasma_frequency_eV": 4.57, "rms_fermi_velocity_1e5_m_per_s": 7.04, "resistivity_times_mean_free_path_1e-16_ohm_m2": 18.0}, "ground_state": {"method": "r²SCAN", "program": "dft", "energy_above_hull_meV_per_atom": 31, "magnetic_order": "none"}, "notes_on_the_results": {"notes": ["On their own k-mesh, these sums have 0.32 states per eV and atom at the Fermi level.", "The remaining notes are on the crystal's structure and ground state.", "Another structure of this formula, one from the Materials Project in space group Cm, lies 23 meV per atom below the crystal."]}, "run_times": {"this_property": ["r²SCAN single point with band energies, 12 runs (29 atoms, 5×5×5 k-mesh): from 15 s (bands at 10 k-points) to 6.3 min (bands at 951 k-points) on 16 vCPUs, summing to 25 min.", "BoltzTraP2, band interpolation and Boltzmann transport, 6 runs (29 atoms, 9 bands): from 6 s (10 irreducible k-points) to 70 s (1,903 irreducible k-points) on 4 vCPUs (AMD EPYC), summing to 2.1 min.", "Together these used 6.7 vCPU-hours."]}}